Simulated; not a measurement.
{"formula": "HfCoPt2", "space_group": "I4/mmm", "property": "plasma frequency and Fermi velocity", "method": {"name": "r²SCAN", "program": "The DFT code and BoltzTraP2 26.3.1", "known_error": "In our tests on 28 metals, its plasma frequencies missed the measured ones by 13% in the median and were mostly too high, most of all in the magnets Fe and FeSn, at 1.7 and 2.6 times the measured."}, "notes": ["BoltzTraP2 interpolated the bands from 301 irreducible k-points. The sums over the Fermi surface are at 300 K, without spin–orbit coupling. The plasma frequency is Drude's, unscreened. All electrons are taken to have one mean free path λ, which isn't calculated. Correlations that make electrons heavier are left out.", "These are the figures of the magnetic order that is given, and can change much with that order.", "The remaining notes are on the crystal's structure and ground state.", "r²SCAN puts the magnetic metals Cr, Fe and Co too low in energy beside many of their compounds, so one that has been made can seem unstable, most of all where that element is among its competing phases.", "r²SCAN can give a metal moments that are too large, or that the real one lacks, and can choose the wrong order."], "caution": "The crystal's structure or ground state is in some doubt; see the notes after the results.", "values": {"plasma_frequency_eV": 4.65, "rms_fermi_velocity_1e5_m_per_s": 5.52, "resistivity_times_mean_free_path_1e-16_ohm_m2": 14.0, "lowest_plasma_frequency_eV": 4.17, "highest_plasma_frequency_eV": 5.49, "resistivity_times_mean_free_path_along_best_axis_1e-16_ohm_m2": 9.69, "resistivity_times_mean_free_path_along_worst_axis_1e-16_ohm_m2": 17.9, "spin_polarisation_of_current_percent": 12}, "structure": {"cell": {"a": 3.939, "c": 7.909}, "sites": [["Hf", "2a", 0, 0, 0], ["Co", "2b", 0, 0, 0.5], ["Pt", "4d", 0, 0.5, 0.25]], "relaxed_in": "r²SCAN", "starting_structure": "a calculated one from the Alexandria database"}, "ground_state": {"method": "r²SCAN", "program": "dft", "energy_above_hull_meV_per_atom": 43, "magnetic_order": "ferromagnetic"}, "notes_on_the_results": {"notes": ["The plasma frequency is 4.17 eV in the ab plane and 5.49 along c, with a root mean square of 4.65.", "The resistivity times λ is 17.9 × 10⁻¹⁶ Ω m² in the ab plane and 9.69 along c, with a harmonic mean of 14.0.", "The mean plasma frequency is 3.49 eV for the majority spin and 3.08 eV for the minority spin, which add in squares. In these sums the two spins have 0.19 and 0.23 states per eV and atom, with root-mean-square velocities of 6.18 and 4.92 × 10⁵ m/s. With one relaxation time, the current's spin polarisation is 12%, in favour of the majority spin.", "The remaining notes are on the crystal's structure and ground state.", "Another structure of this formula, one from Alexandria in space group P4/mmm, lies 21 meV per atom below the crystal."]}, "run_times": {"this_property": ["r²SCAN single point with band energies, 3 runs (4 atoms, 3,456 k-points, spin-polarised): from 17 s (bands at 301 k-points) to 23 s (bands at 320 k-points) on 16 vCPUs (Intel Xeon), summing to 61 s.", "BoltzTraP2, band interpolation and Boltzmann transport, 2 runs (4 atoms, 8 bands): 12 s (114 irreducible k-points) and 12 s (301 irreducible k-points) on 4 vCPUs (AMD EPYC).", "Together these used 18 vCPU-minutes."]}}